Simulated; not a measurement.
{"formula": "Ca2Zn3Ga", "space_group": "Cm", "property": "electron–phonon coupling and superconductivity", "method": {"name": "Harmonic phonons and their coupling to the electrons by linear response in r²SCAN, without spin–orbit coupling, and then the isotropic Eliashberg equations, with an assumed μ* of 0.13, the conventional value (arXiv:cond-mat/9604124), which we take at the phonons' root mean square energy", "program": "dft", "known_error": "In our tests on 39 superconductors it gave 0.3 to 5.5 times the measured transition temperature, and typically 1.3 times, on 20 its λ was typically 1.5 times the value inferred from experiment, and a few metals that hardly superconduct, or don't, got transitions of up to 12 K."}, "notes": ["The mesh of phonons stands for a supercell 12 Å wide. The electrons' smearing of 0.4 eV, with which the phonons were calculated, can hide a weak charge-density wave. For the sums over the Fermi surface, the phonons and their coupling were interpolated onto a much denser mesh.", "With an eighth of the points on the mesh for the Fermi surface, λ comes out within 1%. The full mesh's density of states is within 3% of the converged one. The phonons' own mesh wasn't refined. At q = (0, 0, 0.5), q = (0.5, 0.5, 0) and q = (1, 0, −0.5) in the reciprocal axes of the cell that is given, where a distortion would double the primitive cell, the phonons are merely interpolated, so an instability there could be missed.", "A transition temperature of zero means that none was found down to 0.1 K."], "caution": "Some of these results are doubtful; see the notes after them.", "values": {"electron_phonon_coupling_lambda": 0.34, "lambda_by_the_element_that_moves": {"Ca": 0.09, "Zn": 0.19, "Ga": 0.06}, "three_lowest_branches_share_of_lambda_percent": 37, "most_strongly_coupled_share_of_the_zone_that_gives_half_of_lambda_percent": 44, "superconducting_temperature_K": 0.0, "superconducting_temperature_at_other_mu_star_K": {"0.10": 0.18, "0.16": 0}, "superconducting_temperature_anisotropic_K": 0.0, "sommerfeld_coefficient_with_phonon_enhancement_mJ_per_K2_per_mol_of_formula_units": 6.7, "states_of_both_spins_at_fermi_level_per_eV_per_atom": 0.36, "plasma_energy_eV": 4.2, "root_mean_square_fermi_speed_1e6_m_per_s": 0.62, "coupling_weighted_logarithmic_mean_phonon_energy_meV": 13, "coupling_weighted_root_mean_square_phonon_energy_meV": 15, "lambda_times_mean_square_phonon_energy_meV2": 76, "phonon_energy_below_which_half_of_lambda_lies_meV": 13, "highest_phonon_energy_meV": 27}, "structure": {"cell": {"a": 10.524, "b": 4.453, "c": 7.29, "beta": 133.32}, "sites": [["Ca", "2a", 0, 0, 0], ["Ca", "2a", 0.0893, 0, 0.5924], ["Zn", "2a", 0.3797, 0, 0.5791], ["Zn", "2a", 0.3826, 0, 0.1856], ["Zn", "2a", 0.7097, 0, 0.0227], ["Ga", "2a", 0.709, 0, 0.4033]], "relaxed_in": "r²SCAN", "starting_structure": "a calculated one from the Materials Project"}, "ground_state": {"method": "r²SCAN", "program": "dft", "energy_above_hull_meV_per_atom": 0, "magnetic_order": "none"}, "notes_on_the_results": {"notes": ["The density of states is averaged over much less than 0.1 eV, and a mean over that range differs from it."]}, "run_times": {"this_property": ["r²SCAN single point, 2 runs (6 atoms): 9 s (75 k-points) and 61 s (768 k-points) on 4 vCPUs (Intel Xeon).", "r²SCAN relaxation (6 atoms, 320 k-points, 3 steps): 5 s on 16 vCPUs (AMD EPYC).", "r²SCAN DFPT electron–phonon coupling with its ground state, Boltzmann resistivity and Eliashberg equations (6 atoms, 432 k-points, 16-point q-mesh, 8,192-point fine k- and q-mesh): 75 min on 60 vCPUs (Intel Xeon).", "Together these used 75 vCPU-hours."]}}